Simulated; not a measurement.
{"formula": "CsCa(N3)3·H2O", "space_group": "P-1", "property": "Bader charges", "method": {"name": "r²SCAN, with Bader's analysis of the density", "program": "our DFT code", "known_error": "In our tests on over 100 crystals, our DFT code's and VASP's mean charges of an element differed by 0.01 e in the median, and by about 0.3 e at most, in perchlorates, where our DFT code's match a calculation with all the electrons."}, "notes": ["Sites are numbered by element in the order of the structure's list, and are given only where an element's atoms differ by 0.05 e or more.", "A Bader charge is not an oxidation state: in a salt it's usually smaller, and in an alloy it also counts how the atoms share the space.", "Our own script averages the atoms' charges, and gives any maximum of the density on a bond between two like atoms of a non-metal or metalloid to those atoms.", "The remaining notes are on the crystal's structure and ground state.", "r²SCAN makes azides too stable beside N₂. So an azide can seem stable though the real one would release energy by giving off N₂.", "The gap in r²SCAN is typically 20 to 30% too narrow, by our tests."], "values": {"mean_charges_e": {"Cs": 0.9, "Ca": 1.65, "O": -1.26, "N": -0.28, "H": 0.62}, "charges_of_unlike_sites_e": {"N1": -0.23, "N2": -0.23, "N3": -0.24, "N4": -0.24, "N5": -0.37, "N6": -0.35, "N7": -0.39, "N8": -0.22, "N9": -0.27}, "mean_basin_volumes_Å3": {"Cs": 36.8, "Ca": 12.3, "O": 18.9, "N": 15.2, "H": 2.0}}, "structure": {"cell": {"a": 6.835, "b": 7.569, "c": 8.793, "alpha": 71.24, "beta": 82.72, "gamma": 80.39}, "sites": [["Cs", "2i", 0.2424, 0.1806, 0.0956], ["Ca", "2i", 0.3097, 0.1871, 0.6], ["O", "2i", 0.1075, 0.4019, 0.7208], ["N", "2i", 0.0408, 0.8172, 0.4472], ["N", "2i", 0.1852, 0.8664, 0.4661], ["N", "2i", 0.2297, 0.6192, 0.893], ["N", "2i", 0.2559, 0.7743, 0.8705], ["N", "2i", 0.2799, 0.9313, 0.8504], ["N", "2i", 0.3077, 0.436, 0.3387], ["N", "2i", 0.3326, 0.9187, 0.4826], ["N", "2i", 0.3905, 0.5704, 0.2908], ["N", "2i", 0.4709, 0.7044, 0.2421], ["H", "2i", 0.026, 0.5419, 0.3113], ["H", "2i", 0.1565, 0.4909, 0.7612]], "relaxed_in": "r²SCAN", "starting_structure": "a measured one from the Crystallography Open Database"}, "ground_state": {"method": "r²SCAN", "program": "our DFT code", "energy_above_hull_meV_per_atom": 206, "magnetic_order": "none"}, "run_times": {"this_property": ["Our DFT code, r²SCAN single point with Bader charges (28 atoms, 100 k-points): 21 s on 16 vCPUs (AMD EPYC)."]}}